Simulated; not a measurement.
{"subject": "A step of wet etching: the Si–C bond of Si(OH)₂F–CH₃, attacked in water by OH⁻, with 3 further water molecules", "context": "The cluster is a free molecule that stands for one site of a low-k organosilicate, with no lattice to hold it. The etchant is met in TMAH, KOH and ammonia baths. Clusters and etchants are crossed systematically, so this needn't be a workable etch, and one step's rate isn't a film's etch rate.", "cluster_smiles": "O[Si:1](O)(F)[CH3:2]", "etchant_smiles": "[OH-:3]", "numbered_atoms": "1 is the centre, 2 leaves it, and 3 or an atom like it attacks. Protons on N, O, S and halogens are free to move, so the names are of the starting forms.", "total_charge": -1, "method": {"search": "A learned potential (OrbMol-v2), with a correction for the solvent that we fitted to DFT, searched at random for the complexes, intermediates and saddles, with protons passing directly or by way of the other molecules. It kept only paths on which the named etchant breaks the named bond, though a water may bind the centre too, and which leave the cluster's other bonds whole. So an attack by another of the molecules, on another bond or on a capping group may be faster. Most of that search ran on a quicker network that we taught to copy the potential, which then refined the lowest. All structures are closed shells, so no path by way of radicals, or of the solid's own electrons and holes, was searched.", "structures_and_vibrations": "B3LYP-D4 in PySCF, in a C-PCM continuum of water with SMD's radii (but at least 2 Å for metals), then converged the lowest candidates, followed each saddle downhill to both its ends by relaxations in short steps, and gave the vibrations, by differences of its forces. Its basis is def2-SVP on H to F, and def2-TZVP on heavier atoms without the main groups' f functions, with diffuse functions on N, chalcogens and halogens. Every structure, vibration and energy here is from DFT or beyond. ", "energies": "Final energies are single points by PySCF, in the def2-TZVPD basis with density fitting, in SMD's continuum of water at 25 °C, with SMD18's radii for Br and I and at least 2 Å for each metal. Elements past Kr have def2's scalar-relativistic core potentials, and there is no other relativity, no spin–orbit coupling and no counterpoise correction. The second continuum is C-PCM, with 1.2 times the van der Waals radii (1.32 Å for H, and at least 2.4 Å for metals) and no surface tensions. The values in a vacuum are on the same structures. There most ions with two or more negative charges don't bind their last electrons, which only the basis holds in. CCSD(T) is a composite estimate of its basis limit in a vacuum, with ωB97M-V's solvation energy added: Hartree–Fock in quadruple zeta, MP2's correlation extrapolated from triple and quadruple zeta (both by PySCF), and Psi4's DLPNO-CCSD(T) less its local MP2 in triple zeta, with its normal cut-offs, but for a tight one on pairs and looser ones on triples. The bases are jun-cc-pV(n+d)Z for H, B to F and Al to Cl, cc-pwCVnZ for the d block, and aug-cc-pwCVnZ less its highest diffuse shell for the heavier p block, with core potentials from Cu on. The d block's outer cores and the heavier p block's d shells are correlated, and other cores are frozen. On 14 small reactions of ours, the local approximation was 0.014 eV (0.6% of their mean size) from canonical CCSD(T) on average, and at most 0.04 eV (3%), and bound every complex a little too weakly.", "charges_and_bond_orders": "Charges, Wiberg's bond orders (both in intrinsic atomic orbitals) and frontier levels are ωB97M-V's in SMD. Atoms are numbered by their lines in that point's own structure, and angles are in degrees.", "free_energies": "A free energy adds to each method's energy the zero-point and thermal terms of a rigid rotor and harmonic oscillator, with Grimme's free-rotor entropy for soft modes, at 1 mol/L. Each state is the lowest arrangement that was found for it, with no symmetry number or entropy of conformers, so values are for one bond. Changes of conformer and of hydrogen bonds, the moves of protons away from an intermediate's centre or within the reactants' and products' complexes, and a metal's uptake of water are all taken to be fast.", "barriers_and_rates": "The barrier is the largest rise in free energy along the path, from the separate reactants, their complex, or any intermediate that is reached before that rise's top. B3LYP-D4, with estimated thermal terms, judges which minima off the path are so reached. But where such a minimum seemed deep enough to raise the barrier, and its way in lay within about 30 kJ/mol of that top, ωB97M-V at 25 °C settles it for all methods. Every method's barrier is along the path that is lowest by ωB97M-V, which needn't be its own lowest. Rates are Eyring's, with no tunnelling or recrossing. The continuum is that of pure water at 25 °C at every temperature, which is a rough stand-in for a hot or concentrated bath, and its own entropy is counted in the energy. Bringing molecules together costs a gas's entropy here, so a barrier from the separate reactants probably grows too fast with temperature, by roughly 15 kJ/mol in 100 K, and these rates give no reliable activation energy."}, "known_errors": "These calculations missed their check against measurements, in every method. On 31 measured rates of molecules in water, ωB97M-V's barriers are 13 kJ/mol (17%) off on average, which is over a hundredfold in rate. It orders 49 of 53 clearly different pairs of molecules' rates rightly, but its differences are about as far off as the measured ones are large. Against 19 etch rates of Si, Ge and their compounds, each taken as one site's barrier, it's 27 kJ/mol (30%) off, and orders only 16 of 21 clear pairs rightly, so it doesn't predict selectivities. Its 22 activation energies are 30 kJ/mol (51%) too low on average. No molecule tested an oxidation, fluoride's attack on Si, or any bond of Si or Ge but Si–O, and nothing tested HfO₂, ZrO₂, a low-k film or any III–V compound but AlN. Water's own path also runs in such a bath, so a barrier above water's doesn't mean that this etchant slows the step. In our own tests, three new searches in place of the one, with an earlier and less thorough way of following them up, moved 102 barriers by 4 kJ/mol (6%) on average, 13 of them by over 10, and by at most 26. Converging and vibrating the structures again in a triple-zeta basis on every atom moved 21 smaller cases' barriers by 1.2 kJ/mol (1.4%) on average, and by at most 4. The forces leave out the grid's response. Adding it, on a finer grid, moved 34 structures' free energies by 0.3 kJ/mol on average (0.4% of a typical barrier), and by at most 3.", "separate_reactants": {"about": "The zero of every level is the cluster alone at 1 mol/L, and the etchant together with its waters at 1 mol/L, each in the continuum.", "cluster": {"centre": "Si2", "centre's_charge": 1.91, "centre's_neighbours": [{"atoms": "Si2–C1", "group": "CH₃, which leaves", "length_ang": 1.829, "bond_order": 0.83, "charge": -0.95}, {"atoms": "Si2–O3", "group": "OH", "length_ang": 1.637, "bond_order": 0.77, "charge": -0.91, "hydrogen_bonds_accepted": 0, "angle_from_the_leaving_atom": 110}, {"atoms": "Si2–O4", "group": "OH", "length_ang": 1.637, "bond_order": 0.77, "charge": -0.91, "hydrogen_bonds_accepted": 0, "angle_from_the_leaving_atom": 110}, {"atoms": "Si2–F5", "group": "F", "length_ang": 1.627, "bond_order": 0.61, "charge": -0.6, "hydrogen_bonds_accepted": 0, "angle_from_the_leaving_atom": 110}], "highest_filled_eV": -11.756, "lowest_empty_eV": 0.713}, "etchant_with_its_waters": {"molecules": "OH⁻ + 3 H₂O", "highest_filled_eV": -9.85}}, "mechanism": "associative: the centre takes a new group, and the bond breaks afterwards", "lowest_path_found": [{"point": "the reactants' complex", "molecules": "SiCH₄O₂F⁻ + 4 H₂O", "free_energy_at_25_C_kJ_per_mol": {"ωB97M-V": -13.6, "PBE0-D3(BJ)": -15.3, "r²SCAN-D4": -19.5, "LC-ωPBE-D3(BJ)": -8.0, "CCSD(T)": -13.8, "ωB97M-V in C-PCM": -18.8}, "energy_without_thermal_terms_by_ωB97M-V_kJ_per_mol": -86.3, "centre": "Si2", "centre's_charge": 1.83, "centre's_neighbours": [{"atoms": "Si2–C5", "group": "CH₃, which leaves", "length_ang": 1.853, "bond_order": 0.77, "charge": -0.95}, {"atoms": "Si2–O1", "group": "OH", "length_ang": 1.654, "bond_order": 0.74, "charge": -0.96, "hydrogen_bonds_accepted": 0, "angle_from_the_leaving_atom": 107}, {"atoms": "Si2–O3", "group": "O", "length_ang": 1.589, "bond_order": 0.98, "charge": -1.09, "hydrogen_bonds_accepted": 2, "angle_from_the_leaving_atom": 117}, {"atoms": "Si2–F4", "group": "F", "length_ang": 1.656, "bond_order": 0.56, "charge": -0.62, "hydrogen_bonds_accepted": 0, "angle_from_the_leaving_atom": 105}], "imaginary_modes_counted_as_real_per_cm": ["2i"]}, {"point": "saddle 1", "what": "Between the two ends of its descents, Si2–O9 forms and H10 moves from O9 to O1.", "unstable_mode_per_cm": "134i", "that_mode_mostly_changes": ["Si2–O9", "O9–H10"], "free_energy_at_25_C_kJ_per_mol": {"ωB97M-V": 37.3, "PBE0-D3(BJ)": 39.6, "r²SCAN-D4": 32.5, "LC-ωPBE-D3(BJ)": 45.3, "CCSD(T)": 39.7, "ωB97M-V in C-PCM": 29.4}, "energy_without_thermal_terms_by_ωB97M-V_kJ_per_mol": -36.3, "centre": "Si2", "centre's_charge": 1.86, "centre's_neighbours": [{"atoms": "Si2–C5", "group": "CH₃, which leaves", "length_ang": 1.856, "bond_order": 0.78, "charge": -0.94}, {"atoms": "Si2–O1", "group": "OH", "length_ang": 1.66, "bond_order": 0.73, "charge": -0.93, "hydrogen_bonds_accepted": 0, "angle_from_the_leaving_atom": 119}, {"atoms": "Si2–O3", "group": "OH", "length_ang": 1.645, "bond_order": 0.77, "charge": -0.94, "hydrogen_bonds_accepted": 0, "angle_from_the_leaving_atom": 117}, {"atoms": "Si2–F4", "group": "F", "length_ang": 1.659, "bond_order": 0.55, "charge": -0.63, "hydrogen_bonds_accepted": 0, "angle_from_the_leaving_atom": 102}, {"atoms": "Si2–O9", "group": "OH", "length_ang": 2.469, "bond_order": 0.17, "charge": -0.93, "hydrogen_bonds_accepted": 2, "angle_from_the_leaving_atom": 84}], "other_changing_bonds": [{"atoms": "O9–H10", "length_ang": 1.987, "bond_order": 0.04}]}, {"point": "intermediate 1", "what": "an adduct", "molecules": "SiCH₆O₃F⁻ + 3 H₂O", "free_energy_at_25_C_kJ_per_mol": {"ωB97M-V": 2.1, "PBE0-D3(BJ)": 9.0, "r²SCAN-D4": 4.3, "LC-ωPBE-D3(BJ)": 9.3, "CCSD(T)": 2.3, "ωB97M-V in C-PCM": -4.2}, "energy_without_thermal_terms_by_ωB97M-V_kJ_per_mol": -76.0, "centre": "Si2", "centre's_charge": 1.82, "centre's_neighbours": [{"atoms": "Si2–C5", "group": "CH₃, which leaves", "length_ang": 1.88, "bond_order": 0.75, "charge": -0.93}, {"atoms": "Si2–O1", "group": "OH", "length_ang": 1.704, "bond_order": 0.67, "charge": -0.88, "hydrogen_bonds_accepted": 1, "angle_from_the_leaving_atom": 121}, {"atoms": "Si2–O3", "group": "OH", "length_ang": 1.703, "bond_order": 0.67, "charge": -0.89, "hydrogen_bonds_accepted": 1, "angle_from_the_leaving_atom": 118}, {"atoms": "Si2–F4", "group": "F", "length_ang": 1.801, "bond_order": 0.43, "charge": -0.69, "hydrogen_bonds_accepted": 0, "angle_from_the_leaving_atom": 90}, {"atoms": "Si2–O6", "group": "OH", "length_ang": 1.767, "bond_order": 0.55, "charge": -0.91, "hydrogen_bonds_accepted": 1, "angle_from_the_leaving_atom": 96}], "imaginary_modes_counted_as_real_per_cm": ["7i"]}, {"point": "saddle 2", "what": "Between the two ends of its descents, Si2–C5 breaks, H15 moves from O6 to O7 and H17 moves from O7 to C5.", "unstable_mode_per_cm": "347i", "that_mode_mostly_changes": ["C5–H17", "Si2–C5", "O7–H17"], "free_energy_at_25_C_kJ_per_mol": {"ωB97M-V": 121.6, "PBE0-D3(BJ)": 123.3, "r²SCAN-D4": 113.6, "LC-ωPBE-D3(BJ)": 136.5, "CCSD(T)": 123.2, "ωB97M-V in C-PCM": 113.8}, "energy_without_thermal_terms_by_ωB97M-V_kJ_per_mol": 53.3, "centre": "Si2", "centre's_charge": 1.93, "centre's_neighbours": [{"atoms": "Si2–C5", "group": "CH₃, which leaves", "length_ang": 2.718, "bond_order": 0.2, "charge": -1.05}, {"atoms": "Si2–O1", "group": "OH", "length_ang": 1.647, "bond_order": 0.74, "charge": -0.91, "hydrogen_bonds_accepted": 0, "angle_from_the_leaving_atom": 78}, {"atoms": "Si2–O3", "group": "OH", "length_ang": 1.658, "bond_order": 0.71, "charge": -0.89, "hydrogen_bonds_accepted": 1, "angle_from_the_leaving_atom": 80}, {"atoms": "Si2–F4", "group": "F", "length_ang": 1.645, "bond_order": 0.56, "charge": -0.62, "hydrogen_bonds_accepted": 0, "angle_from_the_leaving_atom": 170}, {"atoms": "Si2–O6", "group": "OH", "length_ang": 1.635, "bond_order": 0.77, "charge": -0.94, "hydrogen_bonds_accepted": 0, "angle_from_the_leaving_atom": 92}], "other_changing_bonds": [{"atoms": "C5–H17", "length_ang": 1.657, "bond_order": 0.24}, {"atoms": "O7–H17", "length_ang": 1.069, "bond_order": 0.61}]}, {"point": "the products' complex", "molecules": "SiH₂O₃F⁻ + CH₄ + 3 H₂O", "free_energy_at_25_C_kJ_per_mol": {"ωB97M-V": -106.5, "PBE0-D3(BJ)": -100.4, "r²SCAN-D4": -111.7, "LC-ωPBE-D3(BJ)": -99.1, "CCSD(T)": -109.7, "ωB97M-V in C-PCM": -108.1}, "energy_without_thermal_terms_by_ωB97M-V_kJ_per_mol": -166.7, "centre": "Si2", "centre's_charge": 1.93, "centre's_neighbours": [{"atoms": "Si2–C5", "group": "CH₄, which leaves", "length_ang": 3.819, "bond_order": 0, "charge": -0.67}, {"atoms": "Si2–O1", "group": "O", "length_ang": 1.576, "bond_order": 0.99, "charge": -1.09, "hydrogen_bonds_accepted": 2}, {"atoms": "Si2–O3", "group": "OH", "length_ang": 1.656, "bond_order": 0.7, "charge": -0.93, "hydrogen_bonds_accepted": 0}, {"atoms": "Si2–F4", "group": "F", "length_ang": 1.634, "bond_order": 0.58, "charge": -0.61, "hydrogen_bonds_accepted": 0}, {"atoms": "Si2–O6", "group": "OH", "length_ang": 1.64, "bond_order": 0.74, "charge": -0.96, "hydrogen_bonds_accepted": 0}], "imaginary_modes_counted_as_real_per_cm": ["8i"]}], "barrier": {"at_25_C_kJ_per_mol": {"ωB97M-V": 135.3, "PBE0-D3(BJ)": 138.6, "r²SCAN-D4": 133.2, "LC-ωPBE-D3(BJ)": 144.5, "CCSD(T)": 136.9, "ωB97M-V in C-PCM": 132.6}, "range_over_the_methods_kJ_per_mol": 11.9, "that_range_as_percent_of_ωB97M-V's_barrier": 9, "by_ωB97M-V_it_runs": "from the reactants' complex to saddle 2", "its_parts_by_ωB97M-V_kJ_per_mol": {"energy_in_a_vacuum": 142.8, "the_continuum": -3.2, "zero_point_energy": -8.9, "thermal_enthalpy": -1.9, "minus_T_times_entropy": 6.4}, "the_same_rise_by_the_structures'_B3LYP-D4_kJ_per_mol": 164.9}, "rates": [{"celsius": 25, "barrier_by_ωB97M-V_kJ_per_mol": 135.3, "log10_of_the_rate_per_second_with_1_mol_per_L_of_etchant": {"ωB97M-V": -10.9, "PBE0-D3(BJ)": -11.5, "r²SCAN-D4": -10.5, "LC-ωPBE-D3(BJ)": -12.5, "CCSD(T)": -11.2, "ωB97M-V in C-PCM": -10.4}, "log10_of_the_dilute_rate_constant_from_the_separate_reactants_by_ωB97M-V_L_per_mol_s": -8.5}, {"celsius": 80, "barrier_by_ωB97M-V_kJ_per_mol": 136.2, "log10_of_the_rate_per_second_with_1_mol_per_L_of_etchant": {"ωB97M-V": -7.3, "PBE0-D3(BJ)": -7.8, "r²SCAN-D4": -7.0, "LC-ωPBE-D3(BJ)": -9.0, "CCSD(T)": -7.5, "ωB97M-V in C-PCM": -6.9}}], "net_reaction": {"about": "That bond's reaction with the neutral reagent, between separate molecules in the continuum with no explicit water, each at 1 mol/L but for water, which is pure. Against eight measured equilibria, ωB97M-V's net reactions are 28 kJ/mol (109%) too favourable for the four in which HF replaces a borate's OH, and 6 (47%) off on average for the rest.", "smiles": "C[Si](O)(O)F + O >> C + O[Si](O)(O)F", "free_energy_at_25_C_kJ_per_mol": {"ωB97M-V": -93.9, "PBE0-D3(BJ)": -88.8, "r²SCAN-D4": -99.0, "LC-ωPBE-D3(BJ)": -89.0, "CCSD(T)": -96.0, "ωB97M-V in C-PCM": -102.4}, "energy_without_thermal_terms_by_ωB97M-V_kJ_per_mol": -82.8}, "starts_in_the_search": 8260, "series": ["Si–CH₃, with OH or F on the centre, in which what changes is the number of F groups on the centre", "Si(OH)₂F–CH₃ with each etchant"], "structures_ang": {"the separate cluster": ["C 1.199 0.832 0.061", "Si -0.300 -0.211 0.174", "O -0.021 -1.671 -0.510", "O -1.580 0.573 -0.477", "F -0.668 -0.489 1.735", "H 2.050 0.339 0.557", "H 1.465 1.008 -0.993", "H 1.029 1.806 0.545", "H -0.723 -2.337 -0.564", "H -2.451 0.149 -0.529"], "the reactants' complex": ["O -1.147 -0.939 1.243", "Si -1.115 0.646 0.772", "O 0.324 1.176 0.354", "F -2.096 0.701 -0.561", "C -2.019 1.622 2.063", "O 0.899 -2.417 0.175", "O 1.010 0.899 -2.155", "O 2.443 -0.254 0.951", "O 0.420 -1.733 -2.478", "H -0.444 -1.528 0.864", "H 1.572 -1.742 0.432", "H -2.170 2.663 1.734", "H -3.007 1.183 2.277", "H -1.445 1.643 3.004", "H 0.742 -2.247 -0.784", "H 0.720 1.050 -1.196", "H 0.466 1.499 -2.686", "H 3.134 0.007 0.325", "H 1.651 0.335 0.734", "H -0.531 -1.806 -2.651", "H 0.595 -0.757 -2.417"], "saddle 1": ["O 0.893 0.404 -2.080", "Si 1.706 -0.301 -0.816", "O 1.723 0.510 0.614", "F 3.225 0.139 -1.320", "C 1.827 -2.152 -0.753", "O -2.042 2.277 1.905", "O -0.443 -0.074 2.200", "O -2.468 1.146 -0.536", "O -0.672 -0.707 -0.290", "H -0.055 0.232 -1.929", "H 0.982 0.356 1.249", "H 1.220 -2.610 -1.550", "H 1.460 -2.536 0.211", "H 2.870 -2.480 -0.883", "H -1.465 3.049 1.803", "H -0.969 0.751 2.252", "H -0.650 -0.430 1.270", "H -2.216 1.682 -1.302", "H -2.209 1.958 0.979", "H -1.780 0.391 -0.494", "H -0.937 -1.607 -0.529"], "intermediate 1": ["O -0.041 0.122 -1.503", "Si -0.531 1.045 -0.157", "O -1.426 0.330 1.102", "F -2.087 1.296 -1.028", "C -0.248 2.903 -0.099", "O 0.993 0.588 0.611", "O -0.776 -2.245 1.945", "O 1.814 -1.972 0.863", "O 1.212 -2.276 -1.869", "H -0.715 0.141 -2.198", "H -2.380 0.399 0.951", "H -1.187 3.460 0.044", "H 0.181 3.233 -1.062", "H 0.460 3.200 0.690", "H 1.126 1.032 1.460", "H -1.048 -1.338 1.673", "H 0.148 -2.300 1.615", "H 1.701 -2.278 -0.062", "H 1.554 -1.012 0.800", "H 0.505 -2.917 -2.037", "H 0.745 -1.411 -1.741"], "saddle 2": ["O 2.951 0.903 0.403", "Si 1.421 1.166 -0.145", "O 0.878 0.362 -1.490", "F 1.761 2.584 -0.906", "C 1.257 -1.351 0.869", "O 0.310 1.732 0.912", "O -1.239 -0.371 1.322", "O -3.133 -0.259 -0.604", "O -1.658 1.165 -2.510", "H 3.067 0.078 0.898", "H 0.681 -0.562 -1.264", "H 1.806 -1.214 1.822", "H 2.012 -1.610 0.103", "H 0.680 -2.290 1.004", "H -0.347 1.071 1.244", "H -1.438 -0.768 2.183", "H -0.268 -0.727 1.051", "H -2.460 -0.365 0.119", "H -3.321 -1.160 -0.906", "H -2.215 0.668 -1.869", "H -0.745 0.945 -2.235"], "the products' complex": ["O 1.105 0.831 -0.880", "Si -0.031 0.438 -1.898", "O 0.068 -1.085 -2.541", "F 0.080 1.311 -3.275", "C -0.555 -1.937 1.047", "O -1.571 0.663 -1.380", "O 0.691 1.833 1.486", "O -1.967 1.905 1.000", "O 2.915 -0.953 -0.121", "H 2.223 -0.294 -0.422", "H 0.045 -1.821 -1.913", "H -0.198 -0.954 1.383", "H -0.699 -2.596 1.915", "H -1.509 -1.815 0.515", "H -2.241 2.830 0.911", "H 0.873 1.431 0.574", "H 0.911 1.135 2.120", "H -1.723 1.149 -0.529", "H -1.015 1.941 1.285", "H 2.412 -1.630 0.353", "H 0.188 -2.383 0.369"]}, "run_times": ["search by a learned potential (OrbMol-v2) plus a model of solvation, 2 runs (11 to 21 atoms): 298 to 1,440 s each on 16 vCPUs (AMD EPYC).", "convergence of saddles, with the descents to their ends, by B3LYP-D4 in C-PCM water, in PySCF, 2 runs (21 atoms): 424 to 454 s each on 8 vCPUs (AMD EPYC, Intel Xeon).", "relaxation of the lowest candidates by B3LYP-D4 in C-PCM water, in PySCF, 3 runs (21 atoms): 196 to 361 s each on 8 vCPUs (AMD EPYC, Intel Xeon).", "vibrations by B3LYP-D4 in C-PCM water, in PySCF, 5 runs (21 atoms): 275 to 364 s each on 16 vCPUs (AMD EPYC).", "search by a learned potential (OrbMol-v2) plus a model of solvation, 4 runs (3 to 10 atoms): 10 to 195 s each on 4 vCPUs (AMD EPYC).", "relaxation of the lowest candidates by B3LYP-D4 in C-PCM water, in PySCF, 5 runs (3 to 11 atoms): 17 to 108 s each on 4 vCPUs (AMD EPYC).", "vibrations by B3LYP-D4 in C-PCM water, in PySCF, 5 runs (3 to 11 atoms): 7 to 127 s each on 4 vCPUs (AMD EPYC, Intel Xeon).", "def2-TZVPD single points in PySCF, in four functionals in SMD water, and in ωB97M-V also in C-PCM and a vacuum, 10 runs (3 to 21 atoms): 18 to 473 s each on 4 vCPUs (AMD EPYC)."]}